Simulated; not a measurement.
{"formula": "Sn3Ge", "space_group": "P-4m2", "property": "dilute substitutional solute", "of": {"solute": "Ga"}, "method": {"name": "r²SCAN supercell, relaxed in a fixed cell and corrected for its strain", "program": "dft", "known_error": "In pure non-magnetic metals, plain r²SCAN missed 22 measured heats of solution by 0.13 eV on average and up to 0.5, 32 changes of volume by 0.6 Å³ and up to 3.8, with transition metals' the worst, and 18 bindings with a vacancy by 0.07 eV and up to 0.2, and all three heats at saturation were 0.3 to 0.7 eV too high; no compound was checked."}, "notes": ["One atom of Ga took the place of one of Ge or Sn in a supercell of 48 atoms that repeats every 11.9 Å, and the atoms were relaxed in the fixed cell. Each of three unlike sites was calculated.", "No site between the atoms was calculated. Each relaxation kept its starting symmetry, so a lower form with less would have been missed. Zero-point motion and the entropy of vibrations are left out.", "An element's sites are numbered in the order in which the structure lists them.", "The values leave out spin–orbit coupling.", "The remaining notes are on the crystal's structure and ground state.", "r²SCAN puts grey tin, the reference for Sn, about 0.1 eV per atom too far below white tin, the metal (against the real difference in Mehl et al., arXiv:2010.07168). So a metal's formation energy can be about 0.1 eV too high for each Sn atom, as our fit to measured intermetallics also finds, with a wide scatter. That changes its energy above the hull only where elemental Sn is a competing phase."], "values": {"replaces": "Ge", "heat_of_solution_from_its_element_eV": -0.12, "chemical_potential_of_the_replaced_atom_for_that_heat_from_its_element_eV": 0.0, "heat_of_solution_at_saturation_eV": -0.12, "change_of_volume_Å3_per_solute_atom": -1.4}, "structure": {"cell": {"a": 4.486, "c": 6.37}, "sites": [["Sn", "1a", 0, 0, 0], ["Sn", "2g", 0, 0.5, 0.266], ["Ge", "1c", 0.5, 0.5, 0.5]], "relaxed_in": "r²SCAN", "starting_structure": "an ordered model of a disordered alloy, made by putting other elements into a structure from the Materials Project or the Crystallography Open Database and relaxing it with the learned potential PET-OMat"}, "ground_state": {"method": "r²SCAN", "program": "dft", "energy_above_hull_meV_per_atom": 40, "magnetic_order": "none"}, "notes_on_the_results": {"notes": ["Its heat of solution on Ge is −0.12 eV, counted from α-Ga (space group Cmce), so dissolving it gives off heat. That is for the growth of the host that favours the solute most, with a chemical potential, counted from the element at 0 K, of 0.00 eV for Ge, in equilibrium with elemental Sn. It would be −0.03 eV on Sn2 and −0.02 eV on Sn1, in the growth that favours each. None of the compounds of Ga that were calculated would form first in that growth, so the heat at saturation is the same. With little or no cost even then, it may dissolve far beyond the dilute limit, or form a compound that isn't listed. The host lies 40 meV per atom above its competing phases, which set the chemical potentials. Its own atoms' are on average that much higher, and one element's may be several times that, which would shift the heats.", "Relaxing moves the nearest atoms: 4 Sn by 0.03 Å inwards on average. By the cell's stress and the host's bulk modulus, each atom of Ga would shrink the crystal by 1.4 Å³, or 4% of a mean atom's volume. No moment was put on the solute."]}, "run_times": {"this_property": ["Choice of a supercell: 3 s on 16 vCPUs (Intel Xeon).", "r²SCAN single point, 6 runs: from 22 s (4 atoms, 1,152 k-points) to 3.7 min (48 atoms, 96 k-points) on 16 vCPUs (AMD EPYC), summing to 12 min.", "r²SCAN relaxation in a fixed cell, 6 runs (48 atoms, 12 k-points): from 47 s to 61 s (both of those: 4 steps) on 16 vCPUs (AMD EPYC), summing to 5.4 min.", "Together these used 4.7 vCPU-hours.", "Its runs, timed or not, include those on the perfect crystal, but not any shared ones behind its elements' energies and its competing phases."]}}